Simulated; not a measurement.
{"formula": "In2CrNpO8", "space_group": "Cmmm", "property": "effective masses", "method": {"name": "r²SCAN without spin–orbit coupling or phonons, as the bare bands' conductivity masses, averaged over each edge's carriers at 300 K", "program": "The DFT code and BoltzTraP2 26.3.1"}, "notes": ["A carrier's mass is the harmonic mean over directions.", "The distance to the next band is the least at one k-point, among the states within 0.1 eV of the edge.", "The masses are averaged over magnetic domains.", "The moments are held in their order, which a real crystal may have lost at 300 K. Another order, even of nearly the same energy, can halve or double a heavy mass.", "In reality an actinide's 5f bands are much changed by spin–orbit coupling and by correlation, which are left out, so the figures for any edge that is made of them are only a rough guide.", "The remaining notes are on the crystal's structure and ground state.", "A partly filled 5f shell has several states in r²SCAN, and a calculation can end in one that is up to 0.1 eV per atom above the lowest, with another gap and another ranking of the magnetic orders.", "The ground state's moments on neptunium are the spins alone, without the orbital moments that spin–orbit coupling brings. The real moments on neptunium, and their order, may be quite different, or they may vanish.", "r²SCAN puts the filled 5f levels of neptunium too high and the empty ones too low, so the real gap may be much wider than r²SCAN's, as it was by 1.5 to 2 eV in our tests of three dioxides.", "r²SCAN can choose the wrong magnetic order, or give one to a crystal that really has none."], "caution": "Some of these results are doubtful; see the notes after them.", "values": {"electron_mass_mₑ": 26, "electron_masses_by_direction_mₑ": {"along c": 16, "along b": 38, "along a": 39}, "electron_density_of_states_mass_mₑ": 14, "effective_density_of_conduction_states_at_300_K_per_cm3": 1.3e+21, "distance_to_the_next_conduction_band_of_its_spin_eV": 0.64, "hole_mass_mₑ": 5.4, "hole_masses_by_direction_mₑ": {"along c": 4.5, "along a": 4.6, "along b": 8.2}, "hole_density_of_states_mass_mₑ": 4.2, "effective_density_of_valence_states_at_300_K_per_cm3": 2.2e+20, "distance_to_the_next_valence_band_of_its_spin_eV": 0.4}, "structure": {"cell": {"a": 6.696, "b": 6.902, "c": 6.403}, "sites": [["In", "4k", 0, 0, 0.2372], ["Cr", "2b", 0.5, 0, 0], ["Np", "2c", 0.5, 0, 0.5], ["O", "4g", 0.2235, 0, 0], ["O", "4h", 0.198, 0, 0.5], ["O", "8n", 0, 0.3167, 0.2393]], "relaxed_in": "r²SCAN", "starting_structure": "a calculated one from the Alexandria database"}, "ground_state": {"method": "r²SCAN", "program": "dft", "energy_above_hull_meV_per_atom": 50, "magnetic_order": "antiferromagnetic", "kind_of_order_is_decided_in_this_method": false}, "notes_on_the_results": {"notes": ["The gap of these bands, 0.64 eV, is well under HSE06's, 2.41, so their edges may be other states than the real ones, or have other shapes.", "The magnetic cell is twice as large as the crystal's primitive cell. That folds the bands, so the next band can be the same one, brought from another wavevector.", "The remaining notes are on the crystal's structure and ground state.", "The magnetic order is undecided, since the lowest states are too close to rank with confidence.", "The gap depends on the order: in r²SCAN and on the same k-points, another state, with a net moment of 3.0 μB per formula unit, has a gap that is 0.23 eV narrower."], "on_the_method": {"known_error": "We have no test on magnets or on bands as narrow as its electrons' and holes', whose masses depend strongly on the functional, and whose real carriers often hop as small polarons."}}, "run_times": {"this_property": ["r²SCAN single point with band energies, 4 runs (24 atoms, 128 k-points, spin-polarised): from 54 s (bands at 57 k-points) to 2.6 min (bands at 320 k-points) on 16 vCPUs (Intel Xeon), summing to 8.5 min.", "BoltzTraP2, band interpolation and Boltzmann transport (24 atoms, 6 bands, 298 irreducible k-points): 3 s on 4 vCPUs (AMD EPYC).", "Together these used 2.3 vCPU-hours."]}}